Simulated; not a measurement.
{"material": "amorphous Sb₁₉Se₄₇S₃₄", "family": "selector and phase-change alloys", "design": {"base": "Se", "second": "S", "second_percent": 34, "third": "Sb", "third_percent": 19, "fourth": null, "fourth_percent": 0}, "nominal_atomic_percent": {"S": 34.0, "Sb": 19.0, "Se": 47.0}, "method": "One cell of this glass. A learned potential (a NEP) made a melt of about 100 atoms at 1400 K. The DFT code then cooled it on r²SCAN+rVV10's own forces, from 1200 to 300 K at 14 K/ps under 0.3 GPa, at Γ, with large-core PAW datasets, a cutoff of 300 eV, a smearing of 0.15 eV, steps of 7 fs and a loose convergence of the electrons. It then relaxed the atoms and the volume at 0 K, with its usual datasets. One cell's values scatter about the glass's. The load was chosen to bring six trial glasses near their measured densities when a learned potential cooled them. So fast a quench leaves more disorder than a real glass has, and the composition may really crystallise or unmix. The DFT code calculated the cells in r²SCAN+rVV10 at Γ, without spin. A cell counts as relaxed if no force is over 0.15 eV/Å. A learned potential proposes how the ions follow a strain or a field, and directions in which it slides are pinned. That can leave one cell's modulus a fifth too high. The moduli are Voigt's averages, an upper bound. Neighbours are counted within 0.4 Å of the sum of their covalent radii but not across four-membered rings, and their means are over the atoms. The mean bond length averages each kind of bond's median. The formation energy is from the elements' crystals, in the same build and at the same cutoff but on their own k-meshes, with no correction. The electrons' responses are plain r²SCAN's. ε∞ and the Born charges are by perturbation theory, on a shifted 2×2×2 mesh. The spectrum is the DFT code's, of independent electrons on a 2×2×2 mesh, with the empty bands raised by HSE06's shift. Tauc's line is fitted where α is 100,000 to 400,000 per cm. The index is at 1550 nm, from that spectrum alone. The index leaves out the defects' absorption, below the Tauc gap or under 0.25 eV in r²SCAN. From that cut up to the foot of the range of Tauc's fit, or to 0.2 eV above the cut if that is higher, ε₂ is capped by a curve of Tauc's form, (1 − cut/E)², which is scaled to meet the spectrum there, so that ε₂ falls to zero with no step. That shape is a choice. The cut, and the share of ε₂ that the cap keeps, are the whole glass's. A nearly gapless cell's index can be a fifth from the others'. In plain r²SCAN this cell's gap is 1.46 eV at Γ, but 1.36 eV on the spectrum's mesh, so a gap at Γ overstates its band gap.", "check_against_measurements": "None of these values has been checked against measurements.", "atoms_in_the_cell": {"S": 33, "Sb": 18, "Se": 46}, "density_g_per_cm3": 3.96, "youngs_modulus_gpa": null, "mean_coordination": 2.186, "mean_bond_length_angstrom": 2.402, "formation_energy_ev_per_atom": -0.022, "static_dielectric_constant": 9.914, "refractive_index": 2.613, "tauc_gap_ev": null, "bulk_modulus_gpa": null, "shear_modulus_gpa": null, "electronic_dielectric_constant": 6.962, "hse06_gap_between_levels_at_gamma_ev": 2.007, "failures": [], "structure_relaxed_by_dft": {"cubic_cell_side_angstrom": 14.238, "positions_angstrom": {"S": [[13.052, 9.142, 8.609], [1.517, 6.909, 13.907], [6.491, 7.012, 5.583], [5.184, 10.333, 14.226], [0.482, 12.568, 6.336], [10.896, 4.441, 11.2], [7.262, 9.329, 11.055], [14.236, 2.792, 11.382], [9.131, 8.992, 6.474], [5.525, 4.439, 11.127], [0.096, 13.282, 2.863], [5.461, 8.252, 14.221], [3.111, 0.85, 2.11], [3.706, 13.238, 13.716], [12.604, 7.399, 5.215], [4.221, 14.119, 10.794], [10.882, 3.845, 1.535], [4.833, 12.072, 8.175], [13.324, 10.122, 3.532], [7.881, 8.009, 2.804], [9.886, 3.48, 7.867], [0.527, 2.343, 6.846], [6.04, 0.535, 11.559], [3.924, 2.173, 5.421], [13.325, 12.488, 12.577], [10.506, 10.509, 6.483], [3.395, 2.464, 13.143], [13.514, 5.77, 9.09], [1.573, 3.291, 10.161], [0.071, 4.361, 2.616], [11.994, 7.194, 1.665], [2.189, 13.372, 5.503], [1.91, 10.402, 12.955]], "Sb": [[8.901, 3.338, 10.126], [5.238, 0.974, 13.865], [12.838, 5.082, 0.72], [1.594, 1.473, 4.808], [11.016, 2.173, 14.005], [11.212, 12.598, 3.807], [12.546, 3.533, 9.626], [11.801, 7.367, 9.881], [7.867, 8.036, 0.361], [11.561, 11.259, 13.865], [2.006, 1.391, 8.567], [5.589, 8.244, 3.629], [13.878, 7.74, 3.115], [4.745, 5.772, 6.869], [1.58, 1.575, 0.266], [6.765, 9.58, 7.176], [9.835, 5.918, 7.451], [9.06, 0.393, 0.826]], "Se": [[0.637, 6.65, 11.915], [1.873, 3.925, 1.383], [7.149, 11.374, 14.056], [9.871, 0.895, 10.345], [12.674, 7.422, 12.362], [6.696, 4.041, 6.505], [5.276, 0.434, 5.342], [9.563, 0.296, 4.37], [3.95, 5.756, 11.785], [9.603, 5.565, 4.872], [0.283, 14.119, 9.739], [8.892, 10.753, 10.574], [9.799, 14.102, 8.24], [3.18, 8.844, 7.296], [7.636, 11.845, 2.13], [7.762, 5.475, 14.081], [4.38, 11.977, 10.334], [0.778, 11.245, 2.482], [4.576, 3.198, 9.452], [5.838, 10.483, 4.91], [6.137, 4.365, 3.023], [6.255, 0.623, 3.211], [11.552, 10.748, 8.43], [9.629, 10.773, 2.797], [11.923, 5.291, 5.065], [5.748, 4.683, 0.732], [12.446, 13.704, 1.74], [6.341, 2.404, 8.206], [0.171, 10.816, 11.653], [2.554, 8.698, 9.609], [7.051, 12.099, 7.921], [1.379, 5.68, 6.45], [4.343, 7.936, 10.86], [10.693, 9.798, 11.784], [9.728, 12.931, 13.174], [7.501, 6.253, 8.74], [1.016, 12.253, 8.452], [3.597, 12.942, 1.677], [1.19, 9.061, 0.302], [11.402, 1.471, 5.287], [7.614, 2.554, 3.247], [1.181, 8.03, 6.367], [8.537, 2.22, 13.24], [8.02, 7.278, 10.84], [11.85, 0.085, 7.155], [3.104, 5.318, 4.891]]}}, "notes_on_the_results": {"why_null": "Values of tauc_gap_ev that aren't known to be sound are left out. Values of youngs_modulus_gpa, bulk_modulus_gpa and shear_modulus_gpa that aren't known to be sound are left out."}, "run_times": ["melt and quench on a learned NEP in LAMMPS, and an anneal on PET-MAD-S 1.6, of which only 4 hot melts are used here, 6 runs (97 to 103 atoms): 668 to 803 s each on 4 vCPUs (AMD EPYC, Intel Xeon).", "r²SCAN+rVV10 dynamics in the DFT code, for one of a quench's four stages, 16 runs (97 to 103 atoms): 248 to 558 s each on one H100.", "r²SCAN+rVV10 relaxation, 4 runs (97 to 103 atoms): 118 to 965 s each on 8 vCPUs (AMD EPYC, Intel Xeon).", "r²SCAN optical spectrum and HSE06 levels in the DFT code, 4 runs (97 to 103 atoms): 160 to 375 s each on 16 vCPUs (AMD EPYC, Intel Xeon).", "r²SCAN+rVV10 elastic constants in the DFT code, with the ions' moves proposed by the learned potential PET-MAD-S 1.6, 4 runs (97 to 103 atoms): 169 to 353 s each on 16 vCPUs (AMD EPYC, Intel Xeon).", "r²SCAN response to a field in the DFT code, 4 runs (97 to 103 atoms): 18 to 24 s each on one H100.", "r²SCAN+rVV10 force constants in the DFT code, along moves proposed by the learned potential PET-MAD-S 1.6, 4 runs (97 to 103 atoms): 174 to 906 s each on 16 vCPUs (Intel Xeon)."]}